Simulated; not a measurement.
{"formula": "Ag3BiO3", "space_group": "I4_1", "property": "spin–orbit splittings at the band edges", "method": {"name": "r²SCAN with spin–orbit coupling", "program": "dft", "known_error": "In our tests on 11 semiconductors with no atom heavier than tellurium, r²SCAN's split-off energies were typically 5% under the measured ones (in Carrier and Wei, arXiv:cond-mat/0403409), while its gaps are usually too narrow, and its spin splittings have had only one test against measurement (Sakano et al., arXiv:1205.3005)."}, "notes": ["The bands, and so the gap, were made self-consistent with spin–orbit coupling, with no atom moved.", "Coordinates of k are in the reciprocal axes of the conventional cell.", "The remaining notes are on the crystal's structure and ground state.", "r²SCAN puts Cu's and Ag's filled d levels too high, so such a compound's gap is typically 0.8 to 1.5 eV too narrow, and can close."], "structure": {"cell": {"a": 14.276, "c": 8.783}, "sites": [["Ag", "8b", 0.0001, 0.2295, 0], ["Ag", "8b", 0.0263, 0.5886, 0.1168], ["Ag", "8b", 0.054, 0.4095, 0.7849], ["Ag", "8b", 0.0595, 0.9169, 0.2253], ["Ag", "8b", 0.1449, 0.1965, 0.7666], ["Ag", "8b", 0.1492, 0.7158, 0.2464], ["Bi", "8b", 0.0986, 0.7783, 0.6299], ["Bi", "8b", 0.0994, 0.2716, 0.3777], ["O", "8b", 0.0376, 0.9075, 0.6637], ["O", "8b", 0.0354, 0.3994, 0.3377], ["O", "8b", 0.0443, 0.2822, 0.6525], ["O", "8b", 0.0429, 0.7945, 0.3617], ["O", "8b", 0.1254, 0.245, 0.1317], ["O", "8b", 0.1277, 0.7558, 0.8762]], "relaxed_in": "r²SCAN", "starting_structure": "a measured one from the Crystallography Open Database"}, "values": {"r²SCAN_gap_without_the_coupling_eV": 1.87, "r²SCAN_gap_with_the_coupling_eV": 1.79, "valence_top_at": "near k = (0.42, 0.08, 0.5)", "conduction_bottom_at": "near k = (0, 0, 0.67)", "valence_spin_splitting_meV": 6, "valence_spin_splitting_coefficient_α_eV_Å": 0.09, "conduction_spin_splitting_meV": 1}, "ground_state": {"method": "r²SCAN", "program": "dft", "energy_above_hull_meV_per_atom": 3, "magnetic_order": "none"}, "notes_on_the_results": {"notes": ["Without the coupling, neither edge is a threefold level that lies clear of the other bands, so no split-off energy is given.", "Spins at the valence edge: the band's two branches lie 6.1 meV apart. The edge lies 0.052 Å⁻¹ from the zone-boundary point k = (0.5, 0, 0.5), where time reversal makes them meet, and under 1 meV higher than the band there. Near that point they part by 2αk, with a linear coefficient α of 0.09 eV Å roughly along [0 1 −1], under 0.05 roughly along [1 −1 −3], and next to nothing at right angles to both. The spins mix Rashba's pattern with a radial one. Their component along any one axis makes up at most 82% of their squared length, with each direction of k weighted by its splitting squared. The points that are equivalent to it, or nearly, have other axes, and over them all the share is 37%. Rashba's pattern makes up 30% of the spins' squared length, with the same weights.", "Spins at the conduction edge: the band's two branches lie within 1 meV of each other. The edge is a valley away from the k-points at which time reversal makes them meet, so it has no linear coefficient. Of such points the band comes nearest to the edge at the zone-boundary point k = (0.5, 0, 0.5), 108 meV higher, near which its branches part by 2αk, with α of 0.21 eV Å roughly along [1 −2 −3], 0.06 roughly along [1 −2 3], and next to nothing at right angles to both."]}, "run_times": {"this_property": ["r²SCAN+SOC single point with band energies (56 atoms, 3×3×3 k-mesh, with a search for the band edges over many further k-points): 8.3 min on 16 vCPUs (AMD EPYC)."]}}